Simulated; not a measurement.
{"property": "capture of carriers at a defect's level", "host": "bixbyite In₂O₃", "formula": "In2O3", "space_group": "Ia-3", "defect": "Si on a site of In next to an interstitial O", "symbol": "Si_In–O_i", "level": "(+3/+2)", "lies_on": "site 2 of In's 2 kinds (6 O at a mean 2.19 Å in the crystal)", "method": "Every value is calculated by DFT, and not measured, in our plane-wave PAW DFT code. Each is under its method's name: the screened hybrid HSE06; DD-r²SCAN, which is r²SCAN with a share of 1/ε∞ = 0.232 of unscreened exact exchange; the middle-range hybrid HISS; or plain r²SCAN, whose gap is too narrow. The cell has 160 sites, on r²SCAN's lattice, with one mean-value k-point and smooth cutoffs centred on 510 eV (HSE06 and HISS) and 540 eV (DD-r²SCAN and r²SCAN). Each charge's start came from a search of many sites, shapes and spins in r²SCAN and HSE06, on an earlier build. HSE06 relaxed those starts. To find two states that a downhill path joins, one charge's structure is then given the other charge and relaxed. Each method relaxed both states at those spins, and followed each along the line through the minima, with closed shells kept unpolarised. Lower electronic states were searched for at both minima's structures, and not at the other points. The points take a looser SCF tolerance than the default, which moved a test's energy by under 0.2 meV. Where the carrier leaves its orbital on the defect, the difference of the two curves is extended as a straight line. Levels have Kumagai and Oba's correction (Phys. Rev. B 89, 195205), and count from that method's own band edges. The ions beyond the cell are added, as a second vibration that a point charge displaces, to the relaxation energies, Huang–Rhys factors, light, barriers and cross-sections. Cross-sections follow Alkauskas, Yan and Van de Walle (Phys. Rev. B 90, 075202), on each method's anharmonic curves. All take HSE06's electron–phonon coupling with the bands within 26 meV of the edge, uncorrected for the cell's charge, and a point charge's Sommerfeld factor at HSE06's harmonic mean mass. That analysis is by our own code. There is no spin–orbit coupling, dispersion term, vibrational entropy or narrowing of the gap by vibrations.", "lab_check": {"result": "This kind missed most of the marks that were set before it was compared with measurements. Only its levels passed. The figures are HSE06's, mostly for Si, Ge and GaN, and no gate oxide or silicon nitride was checked.", "levels": "Passed in HSE06 and DD-r²SCAN, and missed in the other two. 55 of 57 were found, and missed by 0.13 eV on average (10% of the gap), and by up to 0.67. DD-r²SCAN's missed by 0.13, HISS's by 0.18 and r²SCAN's by 0.28. Differences within a host missed by 0.14 eV, which is 90% of their mean size, though those over 0.2 eV had the right sign in 93% of pairs. The only three in oxides (Ga₂O₃ and ZnO) were all about 0.4 eV too shallow (34 to 71% of their depth). HSE06's gaps of GaN and AlN are 8% too narrow, and the other hybrids' 5 to 16% too wide. Oxides' gaps may be further off.", "relaxation_energies": "Missed. 20 were too large by 0.17 eV on average (53% of the measured mean), as an offset and not a factor, and the other hybrids' were larger still. In GaN about 0.07 eV of that comes from how the measured ones are defined. Changes within a host were good to 28%, and those over 0.1 eV had the right sign in 96% of pairs. Ten phonon energies were 37% too low, largely as they leave out the ions beyond the cell.", "light": "Missed. All 16 energies were too low, by 0.45 eV on average (17%; DD-r²SCAN's missed by 12% and HISS's by 11%) and by up to 1.3 in ZnO, though changes over 0.2 eV within a host all had the right sign. Ten widths in GaN were within 11% on average, but their order was unreliable.", "cross_sections": "Missed badly. 30 of 44 got a value. The 16 that release under three times their relaxation energy were off by a median factor of 10, and by up to 10⁵. The other 14 were off by a median factor of about 6,000, and by up to 10¹⁰ or more, nearly all too low, as were all 7 at attractive centres.", "barriers": "Missed. The cross-sections' own had a value for only 11, which missed by 0.02 eV on average, or as much as their size. Of the 16 classical barriers on the curves, 8 were under 0.1 eV, and the rest were 0.12 to 2.3 eV. So a high barrier or a small cross-section here doesn't show that the real capture is slow."}, "known_error": "A random sample, of 69 levels of 25 defects, was repeated in HSE06 in a cell about twice as large, at one k-point. In gaps over 2 eV the levels moved by 0.3% of the gap on average, the relaxation energies by 1.5% of their mean and the barriers by 5% of theirs. In narrower gaps those were 1.3%, 7% and 27%, the last mostly in a few cases. Cross-sections typically moved under twofold, but at worst by over 10⁵ (in Ge). By the later, fuller set of those repeats, about one in nine distances between the minima, and one in seven Huang–Rhys factors, moved by 10% or more. Searching 26 crossings in all coordinates changed their barriers by about 20% of their mean, and lowered 5 by over 0.1 eV. In a small cell, VASP's HSE06 repeated 172 sums of the two relaxation energies to 0.3% of their mean in the wider gaps, and to 0.5% in the narrower. In one more it ended in another electronic state, and was 55% higher. A barrier that rests on an extended curve is rough. Searching 61 defects again, with three times the random moves, found a lower state at 7 of their 183 stable charges (4%).", "definitions": "Q is the mass-weighted distance along the straight line from the higher charge's minimum (x = 0) to the lower's (x = 1). A charge's relaxation energy is its energy at the other's structure above its own minimum. Its phonon energy is from the cell's curvature along Q about that minimum, and its Huang–Rhys factor counts the phonons in its relaxation. A barrier on the curves is the least classical energy at which the two states meet, with the carrier at its band's edge. Tunnelling or a crossing off the line can make a real activation energy far lower, and a repulsive centre's field adds to it. Marcus's is (released − λ)²/4λ, for the mean relaxation energy λ, where the two are within twofold. A capture is inverted if it releases more than the final charge's relaxation energy. Light's energies are vertical ones, between the level and that band's edge. They're given where they lie in the gap and both charges keep the carrier on the defect, and don't show that it glows. A width is at half height, for a Gaussian. It takes one vibration along the line for all those in the cell, and so is narrower than they would give wherever soft and stiff ones both take part. A cross-section is for direct capture by many phonons alone, into one final structure, and is the coefficient over √(3kT/m), with the density-of-states mass. It leaves out capture through excited or hydrogen-like states, other vibrations, Auger capture and light, so a real one can be far larger. The carrier is taken to be in its band, though many oxides trap holes by themselves. A host's atom between the sites, with an empty site beside it, has sometimes just swung aside by about 1 Å, with its bonds whole. A small v is a vacancy.", "notes_with_values_in_HSE06_unless_they_name_another_method": ["In this host HSE06 traps a hole with no defect, about 0.12 eV from its band's edge. So a defect binds one only by as much as its level is deeper than that.", "Some of these results are doubtful; see the notes after them."], "band_gap_eV": {"HSE06": 2.6, "DD-r²SCAN": 3.52, "HISS": 3.55, "r²SCAN": 1.67}, "level_above_valence_band_eV": {"HSE06": 0.14, "DD-r²SCAN": 0.55, "HISS": 0.78, "r²SCAN": -0.91}, "distance_between_the_minima_u½Å": {"HSE06": 7.99, "DD-r²SCAN": 8.11, "HISS": 8.3, "r²SCAN": 7.73}, "longest_move_of_an_atom_Å": {"HSE06": 1.12, "DD-r²SCAN": 1.14, "HISS": 1.2, "r²SCAN": 1.07}, "part_of_each_relaxation_energy_from_ions_beyond_the_cell_eV": 0.22, "states": [{"charge": 3, "net_spin_μB": 0, "structure_in_HSE06": "One O lies between the sites, with 2 O at 1.41 to 1.42 Å and 1 Si at 1.98 Å. One Si lies 0.67 Å from a 6-fold site of In, with 5 O at 1.67 to 1.98 Å. Those two atoms are 1.98 Å apart. Of the host's other atoms, these have drawn apart: In–O from 2.21 to 3.11 Å and In–O from 2.21 to 3.22 Å.", "relaxation_is_a_rough_one_from_an_extended_curve_in": "HSE06 and r²SCAN", "relaxation_energy_eV": {"HSE06": 1.56, "DD-r²SCAN": 1.81, "HISS": 2.41, "r²SCAN": 0.65}, "phonon_energy_meV": {"HSE06": 33, "DD-r²SCAN": 34, "HISS": 36, "r²SCAN": 30}, "Huang_Rhys_factor": {"HSE06": 44.0, "DD-r²SCAN": 50.0, "HISS": 64.0, "r²SCAN": 18.0}}, {"charge": 2, "net_spin_μB": 1, "structure_in_HSE06": "One O lies between the sites, with 1 O at 1.31 Å and 1 Si at 1.87 Å. One Si lies 0.34 Å from a 6-fold site of In, with 6 O at 1.73 to 1.92 Å. Those two atoms are 1.87 Å apart.", "relaxation_is_a_rough_one_from_an_extended_curve_in": "HSE06, DD-r²SCAN, HISS and r²SCAN", "relaxation_energy_eV": {"HSE06": 4.5, "DD-r²SCAN": 4.9, "HISS": 5.41, "r²SCAN": 3.97}, "phonon_energy_meV": {"HSE06": 35, "DD-r²SCAN": 36, "HISS": 37, "r²SCAN": 33}, "Huang_Rhys_factor": {"HSE06": 130.0, "DD-r²SCAN": 130.0, "HISS": 140.0, "r²SCAN": 120.0}}], "electron_capture": {"reaction": "Si_In–O_i(+3) + e⁻ → Si_In–O_i(+2)", "centre": "attractive", "energy_released_eV": {"HSE06": 2.46, "DD-r²SCAN": 2.97, "HISS": 2.76, "r²SCAN": 2.58}, "barrier_rests_on_an_extended_curve_in": "HSE06, DD-r²SCAN, HISS and r²SCAN", "no_cross_section": "No usable electron–phonon coupling was obtained."}, "hole_capture": {"reaction": "Si_In–O_i(+2) + h⁺ → Si_In–O_i(+3)", "centre": "repulsive", "energy_released_eV": {"HSE06": 0.14, "DD-r²SCAN": 0.55, "HISS": 0.78, "r²SCAN": -0.91}, "no_cross_section": "No usable electron–phonon coupling was obtained."}, "agreement_between_methods": {"the_level_lies": {"in the gap's lower half": "HSE06, DD-r²SCAN and HISS", "outside the gap": "r²SCAN"}, "the_lower_barrier_on_the_curves_is": {"the electron's": "HSE06, DD-r²SCAN, HISS and r²SCAN"}, "the_electron's_capture_is": {"not inverted": "HSE06, DD-r²SCAN, HISS and r²SCAN"}, "the_hole's_capture_is": {"not inverted": "HSE06, DD-r²SCAN, HISS and r²SCAN"}, "range_of_λ_among_the_hybrids_as_percent_of_its_mean": 26}, "atoms_in_HSE06": {"orbital_that_takes_the_carrier": "By Löwdin's projections at x = 0.5 and one k-point, which can make like atoms differ, it has 37% on O2 (mostly p), 34% on O1 (mostly p) and 14% on O3 (mostly p), and 2% on the half of the atoms that is furthest from the defect.", "bonds_and_near_distances_that_change_most_Å_from_+3_to_+2": ["In5–O2 3.218 → 2.209", "O1–O2 1.408 → 2.364", "O2–Si1 2.581 → 1.768", "In2–O2 2.168 → 2.762", "In3–O7 2.468 → 2.182", "In4–O7 2.601 → 2.356"], "columns": "atom | place at x = 0, in Å from the defect's middle | move to x = 1, in Å | moments at x = 0 and 1, in μB | Bader charges likewise", "nearest_atoms": ["Si1 | 0.79 -0.38 0.46 | -0.32 0.35 0.06 | 0.00 0.01 | 3.27 3.27", "O1 | -0.79 0.38 -0.46 | -0.09 -0.14 -0.28 | 0.00 0.49 | -0.24 -0.43", "O2 | -1.29 1.13 0.62 | 0.82 0.06 0.76 | 0.00 0.06 | -0.63 -1.44", "O3 | -1.65 -0.64 -0.95 | 0.01 -0.12 -0.15 | 0.00 0.34 | -0.66 -0.48", "O4 | 1.44 1.07 -0.04 | -0.07 0.14 -0.32 | 0.00 0.01 | -1.51 -1.45", "O5 | 1.21 -1.32 -0.88 | -0.09 0.09 0.05 | 0.00 0.01 | -1.50 -1.40", "In1 | -2.44 0.37 -2.73 | -0.01 0.01 -0.08 | 0.00 0.00 | 1.99 1.99", "In2 | -2.46 2.91 0.19 | 0.10 -0.07 0.03 | 0.00 0.00 | 1.99 1.97", "In3 | -2.32 -2.33 0.34 | 0.02 -0.08 0.04 | 0.00 0.01 | 1.98 1.98", "In4 | -2.38 0.31 2.45 | 0.18 -0.06 -0.01 | 0.00 0.00 | 1.97 1.97", "In5 | -0.04 2.95 2.96 | -0.04 -0.16 -0.11 | 0.00 0.00 | 1.94 1.99"]}, "curves_in_HSE06": {"columns": "x | Q in u½Å | the cell's energy in eV above its own minimum, of Si_In–O_i(+3) | of Si_In–O_i(+2). Brackets mark a point that the curve leaves out, as one charge's electrons are changing their state there or before it, and a dash one that wasn't obtained.", "points": ["-0.51 | -4.11 | 2.576 | (4.934)", "-0.37 | -2.99 | 1.388 | (3.750)", "-0.25 | -1.98 | 0.607 | (2.972)", "-0.13 | -1.08 | 0.174 | (2.539)", "0.00 | 0.00 | 0.000 | (2.364)", "0.10 | 0.80 | 0.081 | (2.438)", "0.20 | 1.60 | 0.290 | (2.615)", "0.30 | 2.40 | 0.565 | 2.481", "0.40 | 3.20 | 0.844 | 1.937", "0.50 | 4.00 | 1.073 | 1.441", "0.60 | 4.80 | 1.219 | 1.011", "0.70 | 5.60 | 1.277 | 0.635", "0.80 | 6.40 | 1.272 | 0.316", "0.90 | 7.20 | 1.258 | 0.088", "1.00 | 7.99 | (1.309) | 0.000", "1.13 | 9.03 | (1.586) | 0.175", "1.24 | 9.89 | (2.065) | 0.619", "1.35 | 10.79 | (2.865) | 1.415", "1.46 | 11.70 | (4.051) | 2.614"]}, "host_crystal": {"primitive_cell_Å": ["5.0785 5.0785 5.0785", "5.0785 -5.0785 -5.0785", "-5.0785 5.0785 -5.0785"], "supercell_matrix": [[-1, 1, 0], [-1, -1, -2], [-1, -2, -1]], "nearest_image_Å": 14.4, "means_over_directions_in_r²SCAN": {"optical_permittivity": 4.31, "static_permittivity": 10.5, "mean_longitudinal_optical_phonon_meV": 70}, "masses_of_one_band_and_valley_in_HSE06": {"electron": {"density_of_states": 0.22, "harmonic_mean": 0.22}, "hole": {"density_of_states": 5.0, "harmonic_mean": 4.4}}}, "notes_on_the_results": {"notes_with_values_in_HSE06_unless_they_name_another_method": ["This Si_In–O_i(+3) lies 0.19 eV above the lowest that was found at that charge, and so is metastable. The level between the two charges' lowest states is at 0.34 eV from the valence band's edge.", "At the other charge's structure Si_In–O_i(+3) has a lower electronic state than the one whose values are given: by 0.75 eV in DD-r²SCAN (net spin 2 μB) and 0.90 eV in HISS (net spin 2 μB).", "In HSE06, DD-r²SCAN and HISS an atom moves by over 0.6 Å, so one straight vibration describes the change only roughly.", "In r²SCAN the level lies outside the gap, so one of the two charges would give up its carrier to a band.", "In r²SCAN a curve has a hump between the minima, so the straight line is a poor path, and its barriers, phonon energies and cross-sections may be far off.", "With no defect, this host traps two holes in HSE06 as an O–O bond, and this level is little deeper than that, if at all. "]}, "run_times": ["HSE06 relaxation and search for lower electronic states in our DFT code, 4 runs (161 atoms): 24 to 34 s each on one H100.", "HSE06 in our DFT code: both charges' relaxations, the points of both curves, and the searches for lower electronic states (161 atoms): 360 s on one H100.", "HSE06 relaxation of the perfect supercell, and band edges in the primitive cell, in our DFT code (160 atoms): 18 s on one H200.", "DD-r²SCAN in our DFT code: both charges' relaxations, the points of both curves, and the searches for lower electronic states (161 atoms): 447 s on one H100.", "DD-r²SCAN relaxation of the perfect supercell, and band edges in the primitive cell, in our DFT code (160 atoms): 17 s on one H100.", "HISS in our DFT code: both charges' relaxations, the points of both curves, and the searches for lower electronic states (161 atoms): 420 s on one H100.", "HISS relaxation of the perfect supercell, and band edges in the primitive cell, in our DFT code (160 atoms): 38 s on one H200.", "r²SCAN in our DFT code: both charges' relaxations, the points of both curves, and the searches for lower electronic states (161 atoms): 2,763 s on 32 vCPUs (Intel Xeon Platinum 8259CL).", "r²SCAN relaxation of the perfect supercell, and band edges in the primitive cell, in our DFT code (160 atoms): 28 s on 32 vCPUs (AMD EPYC)."]}